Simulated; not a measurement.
{"material": "amorphous P₀.₈La₀.₂O₂.₃ on monolayer MoS₂", "family": "amorphous insulators on monolayer channels", "design": {"channel": "MoS2", "host": "P", "guest": "La", "share": 0.2, "nitrogen": 0}, "what": "band alignment of amorphous P₀.₈La₀.₂O₂.₃ and monolayer MoS₂, as the mean of 16 stacks", "method": "A stack is periodic, with one perfect trigonal prismatic sheet of 12 formula units between the two faces of a film of the insulator. The film was melted and quenched alone by the learned potential PET-MAD, with every mass set to 25 u, and four hydrogens on each face, which extra anions balance (two H₂O in an oxide). Restraints kept it within 21 Å, the anions apart, and each hydrogen on an anion near its face. That potential, with D3's dispersion, laid the sheet on the film and set the stack's height. Then r²SCAN+rVV10 relaxed its atoms for up to about eight steps at Γ, and r²SCAN at one other k-point lined up the sheet and the film's middle by the potentials at their atoms. The insulator's edges are medians over 6 cells of the glass alone, which PET-MAD quenched and r²SCAN relaxed. They are from PBE0 with 1/ε∞ of exact exchange, in one snapshot of PET-MAD's zero-point and 300 K vibrations. The sheet is cut from the 2H crystal, as r²SCAN+rVV10 relaxes that. Its edges are the free sheet's in HSE06, each moved as spin–orbit coupling moves r²SCAN's. The code is our DFT code, but for the crystal, the spin–orbit shifts and the glass's ε∞, which are VASP's. The optical permittivity is from r²SCAN in VASP.", "check_against_measurements": {"summary": "This method failed its check, against 20 barriers for holes by photoemission on MoS₂ and WS₂ of one or more layers. A change of insulator was 1.31 eV off (root mean square), where 0.5 was allowed and predicting no change gives 1.28. The values were 1.0 eV off, and the worst, one each of TiO₂ and ZnO, 2.5 eV. Three changes of channel on silica were 0.95 eV off, against 0.57. Six conduction edges by internal photoemission were from 0.4 eV too low to 1.4 eV too high. These figures are from before hydrogen was tethered to the anions in the melt. The channel's gap, which the barrier for electrons subtracts, is unchecked, as are the density, the permittivity and the bonds.", "properties": {}}, "caveats": ["The barriers rest on the dipoles of the film's faces, which the potential and the assumed amount of hydrogen set, and the standard errors leave that out. The potential feels no long-range field, and nothing keeps a film unpolarised. So a stack's barriers are for the film's middle, between faces whose own can differ by 2 eV. An insulator that is grown on a sheet may meet it quite differently, and its screening of the sheet's gap isn't included.", "A stack has a gap if r²SCAN gives it over 0.3 eV at its one k-point. The others are averaged in, and the mean is unsound if they are the majority.", "By our own rule, a cell is partly crystallised if its cations' strongest Bragg peak is over half a perfect crystal's. Glassy ones have 0.15 to 0.4 of it, and some lie between.", "The hybrid's gaps of these glasses can miss those of real films by about 2 eV either way. Silica's is 9.9 eV against a measured 8.9 (Afanas'ev and Stesmans, 2000).", "The quick quench leaves defects in some films, such as molecules of water, or silicon with under four anions."], "percent_of_stacks_with_a_gap": 68.75, "channel_gap_ev": 2.088, "values": {"electron_barrier_ev": 3.267, "hole_barrier_ev": 3.674, "insulator_gap_ev": 9.029, "density_g_cm3": 2.716, "optical_permittivity": 2.275}, "standard_errors_of_sampling": {"electron_barrier_ev": 0.258, "hole_barrier_ev": 0.263, "insulator_gap_ev": 0.08, "density_g_cm3": 0.058, "optical_permittivity": 0.022}, "standard_deviation_between_stacks_ev": 1.014, "with_the_glass_edges_from": {"r2scan": {"electron_barrier_ev": 1.744, "hole_barrier_ev": 1.337}, "hse06": {"electron_barrier_ev": 2.406, "hole_barrier_ev": 2.152}, "dielectric_dependent_pbe0_at_rest": {"electron_barrier_ev": 3.415, "hole_barrier_ev": 3.807}}, "partly_crystallised_but_counted_with_the_rest": {"stacks": "0 of 16", "cells_of_the_glass": "0 of 6"}, "estimate_for_four_sheets": {"how": "No such stack was calculated. Four free sheets' edges are placed by the potentials at their outermost sheet's atoms, in the monolayer's line-up. They are from a 6×6 k-mesh, which can widen the gap by about 0.1 eV.", "electron_barrier_ev": 3.275, "hole_barrier_ev": 4.214, "channel_gap_ev": 1.541}, "definitions": "The barrier for holes is the channel's valence edge less the insulator's, and that for electrons is the insulator's conduction edge less the channel's. By our own rule, the glass's valence edge passes over one filled level for every 20 anions, which in oxides usually puts it 0.2 to 0.7 eV under the highest, and with nitrogen can put it further. Its conduction edge passes over up to as many empty levels that are spread over fewer than ten atoms.", "run_times": ["r²SCAN and HSE06 on the channel in our DFT code, 2 runs (3 to 12 atoms): 8 to 30 s each on 16 vCPUs (AMD EPYC, Intel Xeon).", "melt, quench and vibrations of the glass with PET-MAD, 6 runs (99 atoms): 812 to 2,364 s each on 4 vCPUs (AMD EPYC, Intel Xeon).", "r²SCAN relaxation of the glass in our DFT code, 6 runs (99 atoms): 220 to 445 s each on 16 vCPUs (AMD EPYC).", "levels of the glass in our DFT code, once with HSE06 and twice with dielectric-dependent PBE0, 6 runs (99 atoms): 234 to 857 s each on 16 vCPUs (AMD EPYC, Intel Xeon).", "melt and quench of the film with PET-MAD, 16 runs (131 atoms): 2,027 to 2,880 s each on 4 vCPUs (AMD EPYC).", "relaxation of the sheet on the film with PET-MAD and D3, 16 runs (167 atoms): 329 to 934 s each on 4 vCPUs (AMD EPYC).", "r²SCAN+rVV10 relaxation of the stack in our DFT code, 16 runs (167 atoms): 73 to 300 s each on 16 vCPUs (AMD EPYC, Intel Xeon)."]}